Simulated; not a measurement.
{"formula": "BaV10O15", "space_group": "Cmce", "property": "Bader charges", "method": {"name": "r²SCAN+U (U = 1 eV on V), with Bader's analysis of the density", "program": "our DFT code", "known_error": "In our tests on over 100 crystals, our DFT code's and VASP's mean charges of an element differed by 0.01 e in the median, and by about 0.3 e at most, in perchlorates, where our DFT code's match a calculation with all the electrons."}, "notes": ["Sites are numbered by element in the order of the structure's list, and are given only where an element's atoms differ by 0.05 e or more.", "A Bader charge is not an oxidation state: in a salt it's usually smaller, and in an alloy it also counts how the atoms share the space.", "Our own script averages the atoms' charges, and gives any maximum of the density on a bond between two like atoms of a non-metal or metalloid to those atoms.", "The remaining notes are on the crystal's structure and ground state.", "In our tests on oxides, the gap in r²SCAN with a U missed measured ones by 0.5 eV on average, and was about as often too wide as too narrow.", "r²SCAN+U can choose the wrong magnetic order, or give one to a crystal that really has none."], "caution": "The crystal's structure or ground state is in some doubt; see the notes after the results.", "values": {"mean_charges_e": {"Ba": 1.65, "V": 1.84, "O": -1.33}, "charges_of_unlike_sites_e": {"V1": 1.92, "V2": 1.9, "V3": 1.73, "O1": -1.4, "O2": -1.36, "O3": -1.31, "O4": -1.28, "O5": -1.34, "O6": -1.33}, "mean_basin_volumes_Å3": {"Ba": 23.1, "V": 8.0, "O": 11.8}}, "structure": {"cell": {"a": 11.58, "b": 10.173, "c": 9.549}, "sites": [["Ba", "4a", 0, 0, 0], ["V", "8f", 0, 0.1772, 0.3686], ["V", "16g", 0.1248, 0.0862, 0.6416], ["V", "16g", 0.2442, 0.166, 0.1187], ["O", "4b", 0.5, 0, 0], ["O", "8d", 0.26, 0, 0], ["O", "8e", 0.25, 0.3223, 0.25], ["O", "8f", 0, 0.1574, 0.7541], ["O", "16g", 0.123, 0.2381, 0.5032], ["O", "16g", 0.1257, 0.0865, 0.2578]], "relaxed_in": "r²SCAN+U (U = 1 eV on V)", "starting_structure": "a measured one from the Crystallography Open Database"}, "ground_state": {"method": "r²SCAN+U", "program": "our DFT code", "energy_above_hull_meV_per_atom": 0, "magnetic_order": "antiferromagnetic", "kind_of_order_is_decided_in_this_method": false}, "notes_on_the_results": {"notes": ["The remaining notes are on the crystal's structure and ground state.", "The magnetic order is undecided, since the lowest states are too close to rank with confidence.", "In its magnetic order, a distortion strains the crystal by up to 0.3% and shifts atoms by up to 0.01 Å, which is averaged out in the structure that is given."]}, "run_times": {"this_property": ["Our DFT code, r²SCAN+U single point with Bader charges (52 atoms, 72 k-points, spin-polarised): 3.0 min on 16 vCPUs (AMD EPYC)."]}}